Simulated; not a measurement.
{"formula": "CsNi2S3", "space_group": "P-3m1", "property": "Bader charges", "method": {"name": "r²SCAN, with Bader's analysis of the density", "program": "our DFT code", "known_error": "In our tests on over 100 crystals, our DFT code's and VASP's mean charges of an element differed by 0.01 e in the median, and by about 0.3 e at most, in perchlorates, where our DFT code's match a calculation with all the electrons."}, "notes": ["Sites are numbered by element in the order of the structure's list, and are given only where an element's atoms differ by 0.05 e or more.", "A Bader charge is not an oxidation state: in a salt it's usually smaller, and in an alloy it also counts how the atoms share the space.", "Our own script averages the atoms' charges, and gives any maximum of the density on a bond between two like atoms of a non-metal or metalloid to those atoms."], "structure": {"cell": {"a": 6.648, "c": 7.209}, "sites": [["Cs", "2d", "1/3", "2/3", 0.4067], ["Ni", "1a", 0, 0, 0], ["Ni", "3e", 0.5, 0, 0], ["S", "6i", 0.1712, 0.8288, 0.8454]], "relaxed_in": "r²SCAN", "starting_structure": "a calculated one from the Alexandria database"}, "values": {"mean_charges_e": {"Cs": 0.81, "Ni": 0.58, "S": -0.65}, "charges_of_unlike_sites_e": {"Ni1": 0.77, "Ni2": 0.51}, "mean_basin_volumes_Å3": {"Cs": 37.0, "Ni": 11.8, "S": 24.6}}, "ground_state": {"method": "r²SCAN", "program": "our DFT code", "energy_above_hull_meV_per_atom": 17, "magnetic_order": "none"}, "notes_on_the_results": {"notes": ["The basins leave out 3% of the cell, where the density is under 0.001 electrons per bohr³.", "The remaining notes are on the crystal's structure and ground state.", "At its size, the gap in r²SCAN is typically 20 to 40% too narrow, by our tests, and can be under half the real one."]}, "run_times": {"this_property": ["Our DFT code, r²SCAN single point with Bader charges (12 atoms, 144 k-points): 34 s on 4 vCPUs (Intel Xeon)."]}}